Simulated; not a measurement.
{"formula": "Sc4Cu2AgGa", "space_group": "R-3m", "property": "Bader charges", "method": {"name": "r²SCAN, with Bader's analysis of the density", "program": "our DFT code", "known_error": "In our tests on over 100 crystals, our DFT code's and VASP's mean charges of an element differed by 0.01 e in the median, and by about 0.3 e at most, in perchlorates, where our DFT code's match a calculation with all the electrons."}, "notes": ["A Bader charge is not an oxidation state: in a salt it's usually smaller, and in an alloy it also counts how the atoms share the space.", "Our own script averages the atoms' charges, and gives any maximum of the density on a bond between two like atoms of a non-metal or metalloid to those atoms.", "Electrons between the atoms, as in an electride, count as an atom's unless the density has a maximum there."], "values": {"mean_charges_e": {"Sc": 1.5, "Cu": -1.36, "Ag": -1.63, "Ga": -1.65}, "mean_basin_volumes_Å3": {"Sc": 11.8, "Cu": 22.6, "Ag": 26.9, "Ga": 26.1}}, "structure": {"cell": {"a": 4.68, "c": 23.006}, "sites": [["Sc", "6c", 0, 0, 0.1263], ["Sc", "6c", 0, 0, 0.3762], ["Cu", "6c", 0, 0, 0.2499], ["Ag", "3a", 0, 0, 0], ["Ga", "3b", 0, 0, 0.5]], "relaxed_in": "r²SCAN", "starting_structure": "a calculated one from the Alexandria database"}, "ground_state": {"method": "r²SCAN", "program": "our DFT code", "energy_above_hull_meV_per_atom": 24, "magnetic_order": "none"}, "run_times": {"this_property": ["Our DFT code, r²SCAN single point with Bader charges (8 atoms, 784 k-points): 26 s on 4 vCPUs (AMD EPYC)."]}}